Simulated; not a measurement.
{"formula": "Mg3Ga8", "space_group": "C2/m", "property": "relaxed structure and formation energy", "method": {"name": "r²SCAN", "program": "dft", "known_error": "On alloys and other crystals with few anions or none in our tests, it missed measured formation enthalpies by 0.05 eV per atom and volumes by 1.5% on average. Its competing phases and elements may have used any of our builds. Put on one zero, their energies agreed within 0.13 meV per atom in nine of ten, but about one magnetic run in fifty ended in another state."}, "notes": ["A learned potential took the relaxation's first steps, and DFT finished it. No distortion of lower symmetry was looked for, except any that an order of spins or orbitals brings, so the crystal may be unstable against one.", "The hull is built from a list of measured and predicted phases of these elements, in the same method. Most of those were relaxed by a learned potential and then loosely by DFT, which in a few left the potential's cell as it was.", "The states at the Fermi level are averaged over about 0.1 eV.", "A label such as Mg1 counts that element's sites, in the structure's order.", "The formation energy is relative to hcp Mg and α-Ga."], "caution": "Some of these results are doubtful; see the notes after them.", "values": {"formation_energy_eV_per_atom": -0.045, "energy_above_hull_meV_per_atom": 86, "cohesive_energy_eV_per_atom": 2.58, "band_gap_eV": 0.0, "states_at_fermi_level_per_eV_per_atom": 0.33, "unenhanced_sommerfeld_coefficient_mJ_per_K2_per_mol_of_atoms": 0.78, "density_g_per_cm3": 5.2, "volume_Å3_per_atom": 18.33, "magnetic_order": "none", "dimensions_of_bonding": 3, "is_polar": false, "nearest_neighbours_Å": {"Ga–Ga": 2.5, "Mg–Ga": 2.74}, "neighbours": {"Mg1": "12 Ga (6 at 2.93, 2 at 2.98 and 4 at 2.99 Å) [cuboctahedron]", "Mg2": "11 Ga at 2.74 to 3.33 Å", "Ga1": "7 Ga at 2.63 to 3.02 Å and 4 Mg (1 at 2.93, 2 at 3.13 and 1 at 3.18 Å)", "Ga2": "8 Ga at 2.80 to 3.15 Å and 4 Mg (1 at 2.98, 2 at 2.99 and 1 at 3.33 Å)", "Ga3": "4 Ga (1 at 2.50, 2 at 2.63 and 1 at 2.71 Å) and 5 Mg (1 at 2.74, 2 at 2.91 and 2 at 2.97 Å)", "Ga4": "8 Ga at 2.71 to 3.15 Å and 4 Mg (2 at 2.93 and 2 at 3.04 Å) [cuboctahedron]"}, "shortest_distances_of_other_pairs_Å": {"Mg–Mg": 3.52}, "lowest_mixture_of_other_formulas": [{"formula": "Mg2Ga5", "space_group": "I4/mmm", "share_of_atoms": 0.955, "formation_energy_eV_per_atom": -0.137, "structure_is_from": "the Materials Project"}, {"formula": "Ga", "share_of_atoms": 0.045}], "energy_above_that_mixture_meV_per_atom": 86}, "structure": {"cell": {"a": 9.686, "b": 3.988, "c": 10.466, "beta": 94.11}, "sites": [["Mg", "2a", 0, 0, 0], ["Mg", "4i", 0.147, 0, 0.6087], ["Ga", "4i", 0.1382, 0, 0.2585], ["Ga", "4i", 0.2849, 0, 0.9099], ["Ga", "4i", 0.428, 0, 0.5945], ["Ga", "4i", 0.4122, 0, 0.1827]], "relaxed_in": "r²SCAN", "before_relaxation": {"source": "a calculated one from the Alexandria database", "space_group": "C2/m", "cell": {"a": 9.338, "b": 4.191, "c": 10.886, "beta": 103}, "sites": [["Mg", "2a", 0, 0, 0], ["Mg", "4i", 0.0949, 0, 0.6407], ["Ga", "4i", 0.1797, 0, 0.2749], ["Ga", "4i", 0.2731, 0, 0.9107], ["Ga", "4i", 0.3641, 0, 0.5478], ["Ga", "4i", 0.4515, 0, 0.1806]]}}, "notes_on_the_results": {"notes": ["The crystal's relaxation moved far from the starting structure.", "Another structure of this formula, one built by analogy with a form of Ca₃Ga₈, in space group Immm, lies 9 meV per atom above the crystal.", "No moments survive from a start with parallel spins."]}, "run_times": {"relaxation_and_ground_state": ["The learned potential PET-MAD, first guess at the structure, which DFT may not use (11 atoms): 12 s on 4 vCPUs (AMD EPYC).", "r²SCAN single point, 2 runs (11 atoms): 13 s (180 k-points, light settings) and 17 s (48 k-points, spin-polarised) on 4 vCPUs (AMD EPYC).", "r²SCAN single point, 2 runs (11 atoms): 8 s (180 k-points, spin-polarised, light settings) and 10 s (480 k-points) on 16 vCPUs (AMD EPYC).", "r²SCAN relaxation, 3 runs (11 atoms): from 8 s (200 k-points, 2 steps) to 39 s (480 k-points, 10 steps) on 16 vCPUs (AMD EPYC), summing to 79 s.", "r²SCAN single point with band energies (11 atoms, 225 k-points, bands at 333 k-points): 20 s on 16 vCPUs (AMD EPYC).", "Together these used 34 vCPU-minutes."]}}